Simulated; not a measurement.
{"formula": "Mg2CrO2(BO3)", "space_group": "Pbam", "property": "magnetic ground state among collinear orders", "method": {"name": "r²SCAN+U (U = 1 eV on Cr)", "program": "dft", "known_error": "On oxides and halides with a U in our tests, it told rightly whether a magnet has a net moment or is an antiferromagnet in 158 of 184, missed measured ordered moments by 0.3 μB on average, and gave an order to 10 of 11 that really have none. Its competing phases and elements may have used one too. Put on one zero, their energies agreed within 0.13 meV per atom in nine of ten, but about one magnetic run in fifty ended in another state."}, "notes": ["The moments are spins alone, and a site's is that within a sphere whose radius is about 0.4 of its atom's shortest bond.", "In our tests on oxides, the gap in r²SCAN with a U missed measured ones by 0.5 eV on average, and was about as often too wide as too narrow."], "caution": "Some of these results are doubtful; see the notes after them.", "values": {"magnetic_order": "antiferromagnetic", "kind_of_order_is_decided_in_this_method": true, "net_moment_μB_per_formula_unit": 0.0, "site_moments_μB": {"Cr": [2.41, -2.41]}, "list_of_orders": [{"order": "the ground state's order (spins opposed in all of the Cr–Cr pairs at 3.00 Å, all at 5.23 Å, all at 5.52 Å and none at 5.69 Å)", "energy_meV_per_magnetic_atom": -1.0}, {"order": "spins opposed in all of the Cr–Cr pairs at 3.00 Å, none at 5.23 Å, all at 5.52 Å and half at 5.69 Å", "energy_meV_per_magnetic_atom": -0.9}, {"order": "spins opposed in all of the Cr–Cr pairs at 3.00 Å, none at 5.23 Å, none at 5.52 Å and all at 5.69 Å", "energy_meV_per_magnetic_atom": -0.9}, {"order": "spins opposed in none of the Cr–Cr pairs at 3.00 Å, all at 5.23 Å, all at 5.52 Å and none at 5.69 Å", "energy_meV_per_magnetic_atom": -0.8}, {"order": "parallel spins", "energy_meV_per_magnetic_atom": 0}]}, "structure": {"cell": {"a": 9.244, "b": 12.16, "c": 2.989}, "sites": [["Mg", "2a", 0, 0, 0], ["Mg", "2d", 0, 0.5, 0.5], ["Mg", "4g", -0.0001, 0.2809, 0], ["Cr", "4h", 0.2407, 0.887, 0.5], ["B", "4h", 0.2299, 0.1401, 0.5], ["O", "4g", 0.1086, 0.8573, 0], ["O", "4g", 0.1194, 0.4237, 0], ["O", "4h", 0.1224, 0.6418, 0.5], ["O", "4h", 0.1517, 0.0423, 0.5], ["O", "4h", 0.1537, 0.2383, 0.5]], "relaxed_in": "r²SCAN+U (U = 1 eV on Cr)", "starting_structure": "a guess, made by putting other elements into another crystal's structure, and relaxing or resizing it with learned potentials"}, "ground_state": {"method": "r²SCAN+U", "program": "dft", "energy_above_hull_meV_per_atom": 0}, "notes_on_the_results": {"notes": ["By their coarse meshes of k-points, the list's energies can be several meV off.", "Spins are opposed in all of the Cr–Cr pairs at 2.99 Å.", "This is the lowest state found from 14 collinear starts. The list's distances and energies, per Cr, are from rougher runs with fewer k-points, on the structure relaxed from parallel spins. With the two compared states relaxed and with the full k-points, this state lies 1.8 meV per Cr below parallel spins. The list leaves out further states, from −0.5 up."]}}